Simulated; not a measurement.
{"formula": "LiMgInMo3O12", "space_group": "P-1", "property": "surface energy and band edges", "of": {"face": "(0 0 1)", "termination": "3 O, with In at 0.18 Å beneath it as cut"}, "method": {"name": "r²SCAN on a slab, with HSE06 for the band edges that are marked so", "program": "dft", "known_error": "In our tests on ten faces, ionisation energies were on average 0.4 eV off in HSE06 and 0.8 in r²SCAN, and up to 1.1 and 1.7 too low (MgO), and seven faces' affinities 0.3 and 0.4 eV off on average, and up to 0.9 and 1.2; the surface energy is untested."}, "notes": ["The cut breaks 6.9 In–O (2.13 to 2.17 Å) bonds per nm², for the two new faces together.", "The slab is bare and stoichiometric. A learned potential (PET-OMat) chose its cut and starting positions, from which r²SCAN relaxed it, with its middle held. A reconstruction may have been missed.", "The remaining notes are on the crystal's structure and ground state.", "In a wide-gap oxide of Ti, V, Nb, Ta, Mo or W, the gap in r²SCAN is typically 0 to 15% below the measured edge of absorption, by our tests."], "values": {"surface_energy_J_per_m2": 0.57, "ionisation_energy_eV": 8.05, "electron_affinity_eV": 4.32, "ionisation_energy_hse06_eV": 8.8, "electron_affinity_hse06_eV": 4.02, "gap_at_face_eV": 3.73, "tensile_surface_stress_averaged_over_directions_N_per_m": -0.2, "outer_atoms_move_out_from_slab_middle_A": {"O": -0.02}}, "structure": {"cell": {"a": 6.988, "b": 8.45, "c": 9.759, "alpha": 96.18, "beta": 106.52, "gamma": 101.67}, "sites": [["Li", "2i", 0.0411, 0.1075, 0.3004], ["Mg", "2i", 0.4609, 0.3058, 0.5061], ["In", "2i", 0.2459, 0.6979, 0.9045], ["Mo", "2i", 0.017, 0.2995, 0.617], ["Mo", "2i", 0.3018, 0.3973, 0.1659], ["Mo", "2i", 0.4943, 0.0072, 0.2486], ["O", "2i", 0.002, 0.1244, 0.695], ["O", "2i", 0.0582, 0.2667, 0.1469], ["O", "2i", 0.1492, 0.2804, 0.4863], ["O", "2i", 0.1506, 0.4762, 0.7565], ["O", "2i", 0.2353, 0.6873, 0.4689], ["O", "2i", 0.2492, 0.5629, 0.0814], ["O", "2i", 0.267, 0.8755, 0.7614], ["O", "2i", 0.3393, 0.9051, 0.074], ["O", "2i", 0.3623, 0.1406, 0.3163], ["O", "2i", 0.4397, 0.2971, 0.0734], ["O", "2i", 0.4448, 0.4752, 0.351], ["O", "2i", 0.4568, 0.136, 0.6398]], "relaxed_in": "r²SCAN", "starting_structure": "a calculated one from the Materials Project", "slab": {"atoms": 108, "thickness_A": 27.6, "surface_cell": {"a": 6.99, "b": 8.45, "gamma": 101.7}}}, "ground_state": {"method": "r²SCAN", "program": "dft", "energy_above_hull_meV_per_atom": 0, "magnetic_order": "none"}, "run_times": {"this_property": ["The learned potential PET-OMat, first guess at the structure, which DFT may not use (36 atoms): 11 s on 4 vCPUs (Intel Xeon).", "The learned potential PET-OMat, screening and relaxations of candidate slabs, 3 runs (at most 128 atoms): from 2.2 min (1 face) to 16 min (14 faces) on 16 vCPUs (AMD EPYC), summing to 21 min.", "r²SCAN relaxation in a fixed cell, 6 runs (6 k-points, cell with vacuum): from 33 s (72 atoms, 7 steps) to 88 s (108 atoms, 6 steps) on 16 vCPUs (Intel Xeon), summing to 6.2 min.", "r²SCAN single point, 12 runs: from 10 s (36 atoms, 24 k-points) to 1.8 min (108 atoms, 9 k-points, cell with vacuum) on 16 vCPUs, summing to 6.7 min.", "r²SCAN single point with band energies, 4 runs: from 9 s (36 atoms, 18 k-points, bands at 1 k-point) to 1.8 min (108 atoms, 9 k-points, bands at 17 k-points, cell with vacuum) on 16 vCPUs (Intel Xeon), summing to 5.0 min.", "r²SCAN single point with band energies (36 atoms, 12 k-points, bands at 1 k-point): 9 s on 4 vCPUs (AMD EPYC).", "HSE06 single point with band energies (36 atoms, 12 k-points, bands at 1 k-point): 40 s on 16 vCPUs (Intel Xeon).", "HSE06 single point, 3 runs (72 atoms, 4 k-points, cell with vacuum): 1.7 to 2.6 min each on 16 vCPUs (Intel Xeon), summing to 6.4 min.", "Together these used 12 vCPU-hours.", "These runs were for 3 cuts of its faces together."]}}